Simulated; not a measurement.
{"molecule": "Ni(dmamp)", "what": "The cross section and rate for the ionisation of (1-dimethylamino-2-methyl-2-propoxo)nickel by electrons, with its polarisability, in the gas", "formula": "C6H14NNiO", "ligands": {"dmamp": "1-dimethylamino-2-methyl-2-propoxo"}, "about": "Each species is calculated as one molecule in vacuum, in its lowest form found. Molecules are chosen to fill series, and some have never been made.", "series": ["The ions of M(dmamp), in the gas", "The ions of NiX, in the gas"], "method": {"structure": "The lowest form found of the neutral, a doublet, from starts that the learned potential OrbMol-v2 proposed. It was relaxed in ωB97X-D3(BJ), in PySCF.", "cross_section": "The binary-encounter-Bethe (BEB) model of Kim and Rudd (Phys. Rev. A 50, 3954), a formula with no fitted constant, on the binding and kinetic energies of Hartree–Fock orbitals from PySCF 2.15.1. Those are in def2-TZVP. The level with the largest share (40%) of the orbital that ωB97X-D3(BJ)'s ion lacks is moved to ωB97M-V's vertical ionisation energy, as is any that lies above that, and the others keep Hartree–Fock's energies, which are often too deep. The rates depend strongly on those levels, so they're rougher than the peak. It's the total over all the ions that a collision gives, but leaves out excitation followed by autoionisation. Orbitals of like energies are listed together. Atoms beyond Ne have that basis uncontracted, and SBKJC core potentials, after Huo and Kim (Chem. Phys. Lett. 319, 576). Ionisation from those cores is left out.", "on_G₀W₀'s_levels": "The same sum, on ωB97X-D3(BJ)'s orbitals in that basis, with their binding energies from PySCF's G₀W₀ (density-fitted, by analytic continuation), and with no level moved. Each estimates a band of the photoelectron spectrum, without spin–orbit coupling, though beyond about 20 eV a real band often breaks up into satellites. Levels that DFT puts deeper than 40 eV only keep DFT's energies, and are marked so. A level's make-up is Löwdin's, in the free atoms' orbitals. Each spin has levels of its own, which only roughly stand for the ion's multiplets.", "dipole_and_polarisability": "ωB97M-V without its VV10 term, in PySCF, with all electrons in x2c-TZVPPall and diffuse functions. The polarisability is the electronic part alone, from the dipole in small static fields."}, "checks_against_measurements": ["On 1 measured peak cross section of a transition metal's compound, BEB on Hartree–Fock's levels is off by 0.30 Å² (2.0%), but that is too few to judge. BEB on G₀W₀'s levels is off by 9.7%.", "The rates, and the cross sections away from the peak, aren't checked.", "On 23 measured first photoelectron bands of transition metals' compounds (mostly closed shells), G₀W₀ is off by a mean of 0.25 eV (2.6%) and at most 0.7 eV, which passes the limit of 5% that was set beforehand. Their deeper levels aren't checked.", "On 16 measured polarisabilities (of hydrides, halides, three metallocenes and OsO4), ωB97M-V is off by a mean of 0.31 Å³ (3.6%), which passes the limit of 6% that was set beforehand, as do its trends. It had no case like this one, so this counts as unchecked."], "doubts": ["Some of these results are doubtful; see the notes after them."], "vertical_ionisation_energy_eV": {"ωB97M-V": 6.57, "PBE0-D3(BJ)": 6.39, "r²SCAN-D4": 6.28, "B2GP-PLYP-D3(BJ)": 6.0}, "Hartree–Fock_orbitals_[binding_eV,kinetic_eV,electrons]": [[6.2, 18.3, 1, "moved to the ionisation energy"], [10.2, 60.6, 2, "moved to the ionisation energy"], [10.8, 57.8, 2], [12.0, 54.1, 1], [12.3, 50.4, 1], [13.1, 37.9, 2], [13.3, 45.4, 4], [13.8, 32.3, 2], [14.7, 32.6, 4], [15.5, 41.3, 3], [15.6, 46.7, 1], [15.7, 37.9, 2], [16.2, 49.7, 2], [16.2, 61.1, 2], [16.9, 197.7, 2], [17.3, 142.7, 2], [17.5, 180.4, 1], [17.6, 209.1, 1], [18.0, 128.9, 1], [18.1, 162.4, 1], [18.3, 68.4, 2], [18.6, 122.8, 2], [19.0, 59.6, 1], [19.2, 98.0, 1], [20.3, 47.9, 1], [20.4, 54.0, 1], [23.2, 40.3, 2], [25.1, 34.9, 2], [26.2, 37.3, 2], [26.9, 36.6, 2], [28.2, 42.8, 2], [34.3, 58.6, 2], [35.1, 53.4, 2], [86.6, 126.1, 2], [88.9, 126.4, 2], [91.3, 127.4, 2], [135.0, 66.6, 2], [306.2, 436.0, 12], [425.0, 601.9, 2], [557.0, 794.5, 2]], "BEB_cross_section_Å²": {"8 eV": 0.689, "10 eV": 1.6, "12 eV": 2.43, "15 eV": 4.05, "20 eV": 8.04, "30 eV": 14.4, "50 eV": 20.2, "70 eV": 21.8, "100 eV": 21.7, "200 eV": 18.0, "500 eV": 11.0, "1000 eV": 6.84}, "its_peak": {"eV": 81, "Å²": 21.9}, "BEB_rate_coefficient_for_Maxwellian_electrons_m³_per_s": {"kT = 2 eV": {"value": 1.8e-15, "with_the_methods'_highest_and_lowest_ionisation_energies": [1.8e-15, 2.5e-15]}, "kT = 3 eV": {"value": 8.1e-15, "with_the_methods'_highest_and_lowest_ionisation_energies": [8.1e-15, 1e-14]}, "kT = 5 eV": {"value": 3.6e-14, "with_the_methods'_highest_and_lowest_ionisation_energies": [3.6e-14, 4.1e-14]}, "kT = 10 eV": {"value": 1.6e-13, "with_the_methods'_highest_and_lowest_ionisation_energies": [1.6e-13, 1.7e-13]}}, "on_G₀W₀'s_levels": {"G₀W₀_levels_[binding_eV,kinetic_eV,electrons,make-up]": [[6.6, 174.1, 1, "72% Ni 3d"], [6.8, 164.9, 1, "59% Ni 3d, 30% O 2p"], [7.2, 223.6, 1, "98% Ni 3d"], [7.3, 128.0, 1, "52% O 2p, 34% Ni 3d"], [7.5, 130.5, 1, "47% O 2p, 34% Ni 3d"], [7.7, 200.7, 1, "82% Ni 3d"], [7.9, 209.9, 1, "85% Ni 3d"], [8.1, 228.8, 1, "98% Ni 3d"], [8.4, 217.4, 1, "88% Ni 3d"], [8.7, 129.4, 1, "47% Ni 3d, 36% O 2p"], [8.8, 76.6, 1, "57% O 2p"], [9.0, 160.9, 1, "63% Ni 3d, 20% O 2p"], [9.5, 102.9, 1, "29% Ni 3d, 25% C 2p"], [10.6, 51.2, 1, "49% N 2p"], [11.5, 59.3, 1, "44% C 2p, 22% H 1s"], [11.6, 88.0, 1, "28% C 2p, 26% Ni 3d"], [11.8, 38.9, 2, "57% C 2p, 26% H 1s"], [11.8, 47.5, 1, "51% C 2p, 25% H 1s"], [12.1, 50.8, 2, "36% C 2p, 30% O 2p"], [12.6, 36.5, 1, "54% C 2p, 35% H 1s"], [12.7, 32.2, 1, "56% C 2p, 36% H 1s"], [13.4, 30.4, 2, "56% C 2p, 36% H 1s"], [13.7, 33.2, 2, "55% C 2p, 34% H 1s"], [14.0, 32.7, 2, "55% C 2p, 28% H 1s"], [14.4, 31.4, 4, "58% C 2p, 30% H 1s"], [14.8, 31.9, 4, "59% C 2p, 26% H 1s"], [16.1, 36.6, 2, "45% C 2p, 21% H 1s"], [16.6, 31.2, 3, "50% C 2p, 23% H 1s"], [16.9, 30.0, 1, "48% C 2p, 22% N 2p"], [17.6, 39.2, 2, "41% C 2p"], [20.3, 40.0, 2, "32% H 1s, 26% C 2p"], [21.8, 35.6, 2, "47% C 2s, 33% H 1s"], [22.6, 38.3, 2, "45% C 2s, 26% H 1s"], [23.6, 37.7, 2, "47% C 2s, 30% H 1s"], [23.8, 45.1, 2, "44% C 2s"], [28.2, 63.2, 2, "49% O 2s, 22% C 2s"], [29.3, 47.6, 2, "39% N 2s, 27% C 2s"], [71.0, 124.8, 4, "100% Ni 3p", "DFT's"], [72.9, 125.4, 2, "100% Ni 3p", "DFT's"], [112.5, 65.8, 2, "99% Ni 3s", "DFT's"], [279.8, 435.5, 12, "99% C 1s", "DFT's"], [393.6, 601.5, 2, "100% N 1s", "DFT's"], [520.3, 793.9, 2, "100% O 1s", "DFT's"]], "BEB_cross_section_Å²": {"8 eV": 0.208, "10 eV": 0.967, "12 eV": 1.94, "15 eV": 4.4, "20 eV": 9.76, "30 eV": 17.8, "50 eV": 24.8, "70 eV": 26.7, "100 eV": 26.6, "200 eV": 22.2, "500 eV": 13.8, "1000 eV": 8.62}, "its_peak": {"eV": 82, "Å²": 26.9}, "BEB_rate_coefficient_for_Maxwellian_electrons_m³_per_s": {"kT = 2 eV": 1.2e-15, "kT = 3 eV": 7.2e-15, "kT = 5 eV": 3.9e-14, "kT = 10 eV": 1.9e-13}, "agreement": "Its first level, at 6.55 eV, is within 1% of ωB97M-V's vertical ionisation energy. Its peak is 23% above that on Hartree–Fock's levels, and its rate at kT = 3 eV is 11% below theirs."}, "in_ωB97M-V": {"dipole_moment_D": 5.02, "mean_polarisability_Å³": 17.1}, "atoms_in_ωB97X-D3(BJ)_Å": "Ni 0.000 0.000 0.000; O 0.250 1.389 -1.205; C 1.202 0.926 -2.115; C 1.944 2.125 -2.728; C 0.519 0.136 -3.249; C 2.276 0.080 -1.365; N 1.716 -0.961 -0.447; C 2.603 -1.145 0.713; C 1.549 -2.255 -1.128; H 2.411 2.724 -1.930; H 2.722 1.816 -3.447; H 1.218 2.766 -3.250; H 1.238 -0.335 -3.941; H -0.119 0.824 -3.823; H -0.145 -0.637 -2.833; H 2.827 0.786 -0.729; H 2.998 -0.391 -2.059; H 2.698 -0.199 1.262; H 2.177 -1.904 1.386; H 3.609 -1.481 0.397; H 2.528 -2.656 -1.452; H 1.083 -2.976 -0.441; H 0.907 -2.142 -2.007", "notes_on_the_results": {"doubts": ["Hartree–Fock settled in another electronic state than DFT's, so the sum on its levels is rougher than usual.", "In the reference determinant of B2GP-PLYP-D3(BJ), Ni(dmamp) is a mixture of spins (⟨S²⟩ is 1.64, against 0.75 for a pure doublet), which makes B2GP-PLYP-D3(BJ) less sure.", "In B2GP-PLYP-D3(BJ), Ni(dmamp) slid away from the electronic state that it started in.", "In B2GP-PLYP-D3(BJ), Ni(dmamp)⁺ at the neutral's structure slid away from the electronic state that it started in."]}, "run_times": ["ωB97X-D3(BJ) relaxations of a neutral species, with its vibrations, and its single points in four functionals and with spin–orbit coupling, and its ions at that structure, its Hartree–Fock orbitals and its dipole in small fields, in PySCF (23 atoms): 4,909 s on 8 vCPUs (AMD EPYC).", "ωB97X-D3(BJ) single points of a neutral and its cation, with the neutral's Hartree–Fock orbitals and G0W0 levels, in PySCF (23 atoms): 426 s on 8 vCPUs (AMD EPYC)."]}